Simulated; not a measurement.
{"formula": "Ca3Ni", "space_group": "Cmcm", "property": "orbital make-up of the electronic states", "method": {"name": "r²SCAN+rVV10, with Löwdin's projections of the states", "program": "our DFT code", "known_error": "In our tests on 61 crystals, our DFT code and VASP agreed within 0.05 eV on a centre and 1 point on a share nine times in ten, but another choice of orbitals often changes a share by 10 to 60% of itself, and typically moves a centre by 0.1 eV, or by 0.3 for an early metal's d and 0.7 for a metal's p."}, "notes": ["Our DFT code projects the states on free atoms' orbitals, made orthogonal by Löwdin's method, and our own script averages over energy, so counts and shares are approximate.", "A shell's centre is the mean energy of the middle 80% of its filled states, over all its element's atoms, and its marks are the means around their 10% and 90% points. Its count includes its share of the bonds, so a formally empty shell has one too.", "Energies are from the Fermi level, and states are counted down to −12 eV. A shell may have gaps between its marks, so its centre is a mean and needn't be a level. Weight in a distant band can pull a mark far out, and the centre too.", "Densities of states are of both spins, and are converged to about 5%, except beside narrow peaks and in dips. Those at the Fermi level are averaged over about 0.1 eV, so beside a steep edge they take in its tail.", "The rest of the states lies in shells that aren't named, such as most elements' outer s, or in no orbital, as between the atoms. Most metals' empty p shells aren't projected on, so their neighbours' counts and shares take in part of that weight.", "The empty d shell of Ca is projected on for the shares, and not for the counts.", "The d shell of Ca is wide enough to take in part of the neighbours' states, so its weight at the Fermi level can be too high."], "caution": "The crystal's structure or ground state is in some doubt; see the notes after the results.", "structure": {"cell": {"a": 3.948, "b": 12.798, "c": 9.519}, "sites": [["Ca", "4c", 0, 0.0849, 0.25], ["Ca", "8f", 0, 0.3518, 0.0695], ["Ni", "4c", 0, 0.7453, 0.25]], "relaxed_in": "r²SCAN+rVV10", "starting_structure": "a calculated one from the Alexandria database"}, "values": {"filled_shells": {"Ni 3d": {"electrons_per_atom": 9.2, "centre_eV": -1.41, "lower_mark_eV": -1.7, "upper_mark_eV": -1.1}}, "states_at_the_fermi_level_per_eV_per_atom": 0.53, "mean_states_per_eV_per_atom_in_ranges_from_the_fermi_level": {"−1.5 to 0 eV": 1.53, "−0.3 to 0 eV": 0.53, "0 to 0.3 eV": 0.78, "0 to 1.5 eV": 1.04}, "shares_at_the_fermi_level_percent": {"Ca 3d": 52, "Ni 3d": 10, "the rest": 38}, "states_at_the_fermi_level_per_eV_per_atom_of_its_element": {"Ca 3d": 0.36, "Ni 3d": 0.22}}, "ground_state": {"method": "r²SCAN+rVV10", "program": "our DFT code", "energy_above_hull_meV_per_atom": 54, "magnetic_order": "none"}, "notes_on_the_results": {"notes": ["Within 1.5 eV of the Fermi level the density of states, per eV and atom and averaged over about 0.1 eV, is highest (5.93) at −1.35 eV. It stays above half of that from −1.63 to −1.23 eV, which reaches beyond those 1.5 eV. Within 1.5 eV of the Fermi level it is lowest (0.45) at −0.75 eV.", "The remaining notes are on the crystal's structure and ground state.", "Another structure of this formula, one built by analogy with a form of NiBi₃, in space group Pnma, lies 46 meV per atom below the crystal."]}, "run_times": {"this_property": ["Our DFT code, r²SCAN+rVV10 single point with density of states, 2 runs (8 atoms, 400 k-points, 2,023-point k-mesh for the density of states): 34 to 37 s each on 16 vCPUs (AMD EPYC).", "Of these, the runs added for the analysis of the shells (methods run: r²SCAN+rVV10) used 9.9 vCPU-minutes.", "Of these, the runs added for the analysis of the Fermi level (methods run: r²SCAN+rVV10) used 9.1 vCPU-minutes.", "A calculation may also rest on runs that weren't added for it."]}}